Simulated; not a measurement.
{"formula": "Y4Cu3Al", "space_group": "Pmm2", "property": "magnetic moments under pressure", "method": {"name": "r²SCAN, from cells of slightly less and more volume with the shape and atoms relaxed, at 0 K", "program": "dft", "known_error": "In our tests of r²SCAN on three strongly magnetic metals, the net moment's fall with pressure was within 12% of the measured one in two of them, but three times too small in YFe₂, and in 29 crystals whose d ln m/d ln V was 1 or more, another meta-GGA found no magnetic order in half, and typically differed by a factor of two in the rest."}, "caution": "The crystal's structure or ground state is in some doubt; see the notes after the results.", "structure": {"cell": {"a": 3.803, "b": 4.422, "c": 10.692}, "sites": [["Y", "1a", 0, 0, 0], ["Y", "1b", 0, 0.5, 0.3092], ["Y", "1c", 0.5, 0, 0.5137], ["Y", "1d", 0.5, 0.5, 0.7847], ["Cu", "1a", 0, 0, 0.7155], ["Cu", "1b", 0, 0.5, 0.5851], ["Cu", "1c", 0.5, 0, 0.2198], ["Al", "1d", 0.5, 0.5, 0.0855]], "relaxed_in": "r²SCAN", "starting_structure": "a calculated one from the Alexandria database"}, "values": {"log_moment_slope_with_log_volume": -0.46, "hydrostatic_bulk_modulus_GPa": 66.9}, "ground_state": {"method": "r²SCAN", "program": "dft", "energy_above_hull_meV_per_atom": 42, "magnetic_order": "ferromagnetic", "kind_of_order_is_decided_in_this_method": false}, "notes_on_the_results": {"notes": ["With 2% less and more volume (steps of 0.02 in ln V), and the shape and atoms relaxed, in the same magnetic order, the pressure changes by +1.39 and −1.29 GPa, which is a bulk modulus of 66.9 GPa. Each 1% of volume changes a by 0.49%, b by 0.24% and c by 0.27%.", "The integral of the spin density's size, which is 0.17 μB per atom, changes by +0.81% when squeezed and by −1.01% when stretched, so d ln m/d ln V is −0.46. The net moment changes by +0.031 and −0.036 μB per formula unit.", "The remaining notes are on the crystal's structure and ground state.", "The magnetic order is undecided, since a rougher run with opposed spins, which are slight within the atomic spheres, ended near or below parallel spins and wasn't followed up. DFT often gives a metal weak moments that the real one lacks, so this one's may not be real."]}, "run_times": {"this_property": ["r²SCAN relaxation in a fixed cell, 8 runs (8 atoms, 528 k-points, spin-polarised): from 53 s to 1.7 min (both of those: 2 steps) on 16 vCPUs (AMD EPYC), summing to 9.7 min."]}}